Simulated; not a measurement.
{"formula": "RhF3", "space_group": "R-3c", "property": "point defect", "of": {"defect": "Rh vacancy"}, "method": {"name": "r²SCAN supercell at one k-point, searched from several starting structures in PBEsol, corrected for its size, and set against HSE06's band edges", "program": "VASP 6.6.1, with our DFT code for the band edges and the permittivity, and pydefect 0.10.1 for the correction", "known_error": "This sort of defect wasn't checked systematically, but donors' levels deeper than 0.1 eV were 0.4 eV from measured ones on average, and anion vacancies' 0.6 eV; formation energies were 0.5 eV off for Schottky and Frenkel pairs, nearly all in halides, and a like calculation of neutral oxygen vacancies was 0.8 eV off."}, "notes": ["Charges from +1 to −3 were calculated, in a supercell of 64 atoms whose images lie 9.8 Å apart. There, at one mean-value k-point, away from Γ, VASP relaxed 28 defect structures with PBEsol, and then, with r²SCAN, the best at each charge that the defect held. A relaxation stops, often at its first step in the second functional, once it is predicted to gain under 4 meV more in the first or 8 meV in the second, and that gain is counted. One that runs out of steps may have up to 50 meV left. The size correction (after Kumagai and Oba) uses a static permittivity of 6.4 to 7.3 by axis.", "At a charge of −1 or above, the vacancy's holes can bond the anions around it in many ways. So further starting structures brought those anions together, or moved one towards the empty site. The most promising new structures, if any, were also relaxed in r²SCAN, and count where it finds them clearly lower. A still lower one isn't ruled out. This method has missed carriers that trap themselves on low-spin Co in its oxides, so it may miss one on Rh here, and a level near a band edge may in truth be deeper.", "The remaining notes are on the crystal's structure and ground state.", "In our tests on compounds of Rh, Ir, Pd, Pt or Au with oxygen or a halogen, the gap in r²SCAN was typically 30 to 50% narrower than HSE06's, which may itself be too wide."], "caution": "Some of these results are doubtful; see the notes after them.", "values": {"host_band_gap_eV": 3.15, "stable_charges": [1, 0, -1, -2, -3], "transition_levels": [{"charges": "+1/0", "above_valence_band_eV": null, "below_conduction_band_eV": null}, {"charges": "0/-1", "above_valence_band_eV": null, "below_conduction_band_eV": null}, {"charges": "-1/-2", "above_valence_band_eV": 2.17, "below_conduction_band_eV": 0.97}, {"charges": "-2/-3", "above_valence_band_eV": 2.58, "below_conduction_band_eV": 0.57}], "formation_energy_with_fermi_level_at_valence_band_top_eV": {"+1": 0.18, "0": null, "-1": 2.9, "-2": 5.08, "-3": 7.65}, "formation_energy_with_fermi_level_in_mid_gap_eV": null, "growth_for_these_energies": {"favours_the_defect": "most", "chemical_potentials_from_elements_at_0_K_eV": {"Rh": -3.98}, "in_equilibrium_with": ["F₂ gas at 1000 K and 1 bar"]}, "opposite_growth": {"chemical_potentials_from_elements_at_0_K_eV": {"Rh": 0.0}, "in_equilibrium_with": ["elemental Rh"], "adds_to_formation_energy_eV": 3.97}, "unpaired_electrons": {"+1": 4, "0": 3, "-1": 2, "-2": 1, "-3": 0}}, "structure": {"cell": {"a": 4.884, "c": 13.603}, "sites": [["Rh", "6b", 0, 0, 0], ["F", "18e", 0.3344, 0, 0.25]], "relaxed_in": "r²SCAN", "starting_structure": "a measured one from the Crystallography Open Database"}, "ground_state": {"method": "r²SCAN", "program": "our DFT code", "energy_above_hull_meV_per_atom": 0, "magnetic_order": "none"}, "notes_on_the_results": {"notes": ["Aligned by the mean electrostatic potential, HSE06's valence-band top lies 1.29 eV below r²SCAN's, and its conduction-band bottom 0.55 eV above r²SCAN's, whose gap is 1.31 eV with the supercell's settings. Unless it is said below, a deep level stays put while those edges move, so its depth changes by that edge's shift.", "At a charge of −3, its 6 nearest F (at first 1.98 Å away) move about 0.1 Å outwards. At a charge of −2, with one unpaired electron and 70% of the atoms' spin on seven Rh and one F, its 6 nearest F (at first 1.98 Å away) move about 0.1 Å outwards. At a charge of −1, with two unpaired electrons and 64% of the atoms' spin on seven Rh, its 6 nearest F (at first 1.98 Å away) move about 0.1 Å outwards. At a charge of 0, with three unpaired electrons and 63% of the atoms' spin on seven Rh, its 6 nearest F (at first 1.98 Å away) move about 0.05 Å outwards. At a charge of +1, with four unpaired electrons and 58% of the atoms' spin on six Rh, its 6 nearest F (at first 1.98 Å away) move about 0.05 Å outwards.", "At a charge of −1 the defect can capture a hole from the valence-band top, which frees 1.63 eV. Its luminescence isn't settled, since its level (0/−1) turns on whether one of its orbitals moves with a band edge, which is in doubt, so these numbers are only for information. The atoms then move, by 0.3 amu^½ Å in mass-weighted distance, and give 0.07 eV to phonons, so the emission peaks at 1.55 eV. Of that relaxation, 0.05 eV is the correction for the cell's size, mostly for the ions' polarisation beyond it. The motion and its forces are only those within the cell. They relax too little within the cell for the phonons' energy to be told from noise, but by a classical estimate the band is 0.14 eV wide at half its height at 300 K. As it came, that energy is 45 meV, for a Huang–Rhys factor of 1.6, which is only for information. The two states' parabolas cross 8.4 eV up, which is the classical barrier to capture without light. Any error in HSE06's gap passes into these energies.", "These numbers aren't settled, and are only for information. With the Fermi level at the valence-band top, the formation energy came out at 1.27 eV at a charge of 0. Counted from the valence-band top, the runs put the level (+1/0) at 1.10 eV and the level (0/−1) at 1.63 eV. In mid-gap the formation energy came out at 1.27 eV.", "F₂ is taken as no richer than at 1000 K and 1 bar, and all else is at 0 K. With the Fermi level less than 0.61 eV below the conduction-band bottom its energy is below zero, so it would form until it had pushed the Fermi level back.", "The energy at a charge of 0 and the levels beside it aren't settled, since they turn on whether one of its orbitals shifts with a band edge from r²SCAN to HSE06. The size correction reaches 3.5 eV, so the energy at a charge of −2 and −3 is less sure. The depth of the level (−2/−3) is nearly all the valence-band top's move to HSE06's and the size correction, so it may in truth be shallow. Each charge's spin was chosen at a k-point that splits degenerate levels, and in PBEsol unless another came close there, so a higher one may be the true one. In such a compound of Rh, HSE06's gap may be too wide as well as too narrow, and the levels' depths err with it. The edges' error also passes into the formation energies of charged states, and of those with a shallow or localised carrier."]}, "run_times": {"this_property": ["Our DFT code, r²SCAN single point (8 atoms, 100 k-points): 7 s on 4 vCPUs (AMD EPYC).", "Our DFT code, HSE06 single point with band energies (8 atoms, 196 k-points, bands at 3 k-points): 42 s on 16 vCPUs (AMD EPYC).", "Our DFT code, r²SCAN single point with band energies (8 atoms, 6×6×6 k-mesh, bands at 4 k-points): 7 s on 4 vCPUs (AMD EPYC).", "Our DFT code, r²SCAN DFPT Γ-point phonons, permittivity and Born charges with their ground state (8 atoms, 196 k-points, further k-points of its own for the field's response): 19 s on 16 vCPUs (AMD EPYC).", "pydefect, finite-size charge corrections, 34 runs: 2 to 4 s each on 4 vCPUs, summing to 80 s.", "Its runs, timed or not, include those on the perfect crystal, and any on an element, but not those behind its hull of competing phases."]}}